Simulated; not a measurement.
{"formula": "Ta5Nb4Au", "space_group": "P4/mmm", "property": "orbital make-up of the electronic states", "method": {"name": "r²SCAN, with Löwdin's projections of the states", "program": "our DFT code", "known_error": "In our tests on 61 crystals, our DFT code and VASP agreed within 0.05 eV on a centre and 1 point on a share nine times in ten, but another choice of orbitals often changes a share by 10 to 60% of itself, and typically moves a centre by 0.1 eV, or by 0.3 for an early metal's d and 0.7 for a metal's p."}, "notes": ["Our DFT code projects the states on free atoms' orbitals, made orthogonal by Löwdin's method, and our own script averages over energy, so counts and shares are approximate.", "A shell's centre is the mean energy of the middle 80% of its filled states, over all its element's atoms, and its marks are the means around their 10% and 90% points. Its count includes its share of the bonds, so a formally empty shell has one too.", "Energies are from the Fermi level, and states are counted down to −12 eV, or −17 for Ta 5d and Nb 4d. A shell may have gaps between its marks, so its centre is a mean and needn't be a level. Weight in a distant band can pull a mark far out, and the centre too.", "Densities of states are of both spins, and are converged to about 5%, except beside narrow peaks and in dips. Those at the Fermi level are averaged over about 0.1 eV, so beside a steep edge they take in its tail.", "The rest of the states lies in shells that aren't named, such as most elements' outer s, or in no orbital, as between the atoms. Most metals' empty p shells aren't projected on, so their neighbours' counts and shares take in part of that weight.", "These states are calculated without spin–orbit coupling, which would split Au 5d and Ta 5d."], "structure": {"cell": {"a": 3.331, "c": 16.17}, "sites": [["Ta", "1a", 0, 0, 0], ["Ta", "2g", 0, 0, 0.2044], ["Ta", "2g", 0, 0, 0.3975], ["Nb", "2h", 0.5, 0.5, 0.1002], ["Nb", "2h", 0.5, 0.5, 0.3039], ["Au", "1d", 0.5, 0.5, 0.5]], "relaxed_in": "r²SCAN", "starting_structure": "a calculated one from the Alexandria database"}, "values": {"filled_shells": {"Ta 5d": {"electrons_per_atom": 3.9, "centre_eV": -1.78, "lower_mark_eV": -4.2, "upper_mark_eV": -0.4}, "Nb 4d": {"electrons_per_atom": 4.3, "centre_eV": -1.76, "lower_mark_eV": -3.6, "upper_mark_eV": -0.4}, "Au 5d": {"electrons_per_atom": 9.4, "centre_eV": -5.64, "lower_mark_eV": -6.5, "upper_mark_eV": -3.5}}, "states_at_the_fermi_level_per_eV_per_atom": 0.99, "mean_states_per_eV_per_atom_in_ranges_from_the_fermi_level": {"−1.5 to 0 eV": 1.3, "−0.3 to 0 eV": 1.2, "0 to 0.3 eV": 0.91, "0 to 1.5 eV": 0.67}, "shares_at_the_fermi_level_percent": {"Ta 5d": 45, "Nb 4d": 37, "Au 5d": 2, "the rest": 17}, "states_at_the_fermi_level_per_eV_per_atom_of_its_element": {"Ta 5d": 0.89, "Nb 4d": 0.91, "Au 5d": 0.15}}, "ground_state": {"method": "r²SCAN", "program": "our DFT code", "energy_above_hull_meV_per_atom": 48, "magnetic_order": "none"}, "notes_on_the_results": {"notes": ["Within 1.5 eV of the Fermi level the density of states, per eV and atom and averaged over about 0.1 eV, is highest (1.46) at the lower end of that range. Within 1.5 eV of the Fermi level it is lowest (0.34) at the upper end of that range."]}, "run_times": {"this_property": ["Our DFT code, r²SCAN single point with density of states (10 atoms, 363 k-points, 1,600-point k-mesh for the density of states): 20 s on 16 vCPUs (AMD EPYC)."]}}